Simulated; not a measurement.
{"formula": "ZrRh2Pt", "space_group": "P4/mmm", "property": "optical response and colour of a metal", "method": {"name": "r²SCAN", "program": "dft", "known_error": "In our tests on 21 metals, its reflectance near 633 nm missed the measured one by 4 percentage points in the median, but by 19 to 28 in copper, TiN and AuAl₂, and in an earlier test by 38 in VN."}, "notes": ["The spectrum is that of independent particles, without local fields or spin–orbit coupling. The free electrons' damping isn't calculated, but taken as 0.1 eV. The transitions between bands are smeared by 0.1 eV, and their lifetimes, which would smooth peaks and dips, are left out.", "A reflectance is a flat surface's at normal incidence, and the colour is that of its mirror reflection in daylight. They and ε are means over polarisations. The film is free-standing and has that mean ε, and the sunlight is AM1.5G. The sphere is far smaller than the wavelength, and a value for a range is a mean over photon energy. The dip is the lowest clear local minimum from 390 to 750 nm, and its place is only rough.", "The lowest plasmon is taken as the first energy at which ε₁ rises through zero with an ε₂ under 2, or under 5 if that zero is sharp. The strongest peak of energy loss can lie far higher. Over 8 eV ε₁ often grazes zero, so the plasmon can be many eV wide, and another zero could have counted. Its energy hasn't been tested against measurement."], "structure": {"cell": {"a": 3.986, "c": 3.896}, "sites": [["Zr", "1a", 0, 0, 0], ["Rh", "2e", 0, 0.5, 0.5], ["Pt", "1c", 0.5, 0.5, 0]], "relaxed_in": "r²SCAN", "starting_structure": "a calculated one from the Alexandria database"}, "values": {"unscreened_plasma_energy_of_free_electrons_eV": 5.62, "polarisation_of_plasmon_and_onset": "none, as they are those of the mean ε", "lowest_plasmon_eV": 12.45, "interband_onset_eV": null, "reflectance_percent": {"450 nm": 57, "550 nm": 51, "633 nm": 46, "650 nm": 48}, "permittivity_at_633_nm": {"ε1": 6.9, "ε2": 17}, "dip_in_reflectance": {"wavelength_nm": 610, "reflectance_percent": 45}, "interband_ε2": {"0.5 eV": 9.7, "0.75 eV": 37, "1 eV": 39, "1.25 eV": 31, "1.5 eV": 27, "2 eV": 16, "3 eV": 29, "5 eV": 9.6}, "colour_CIELAB": {"L*": 77, "a*": -4, "b*": -7, "C*": 8}, "sunlight_absorbed_by_an_opaque_piece_percent": 41, "daylight_through_a_10_nm_film_percent": 19, "width_of_hyperbolic_range_eV": 0.0, "absorption_of_a_small_sphere_in_water_um2_per_um3": {"400 to 700 nm": 8.2, "700 to 1350 nm": 4.7}, "mean_interband_ε2_from_800_to_2500_nm": 31}, "ground_state": {"method": "r²SCAN", "program": "dft", "energy_above_hull_meV_per_atom": 0, "magnetic_order": "none"}, "notes_on_the_results": {"notes": ["The mean ε₁ first rises through zero at 1.34 eV, but with an ε₂ of 30 that is too damped to count as a plasmon. The lowest zero that is sharp, or has little loss, is the plasmon at 12.45 eV.", "Up to 8 eV, the mean ε₂ of the transitions between bands has local peaks of 40 at 0.9 eV and 33 at 2.5 eV. It is already over 1 at 0.3 eV, the lowest energy that is looked at, so no onset is given. A clear window, in which it stays under 1 just above the plasmon, is looked for only where the plasmon lies under 5 eV.", "At 633 nm, depending on the polarisation, it reflects 48% across c and 43% along c, a contrast of 5 points.", "Between 0.5 and 5 eV, a small sphere of it in water absorbs with its most prominent peak at 1.92 eV, where its cross-section for each volume is 9.4 μm² per μm³ and ε is 2.8 + 15i for the polarisation that absorbs most. By 5 eV that cross-section has risen further, to 43. The sphere's plasmon needs ε₁ near −3.5 and a small ε₂.", "From 1.05 eV to 1.45 eV, ε₁ is negative for one polarisation and positive for another, and that is the widest of several such stretches. But to count as hyperbolic it has to be larger in size than ε₂ in both, and no such range is 0.05 eV wide. Within that stretch it comes nearest at 1.19 eV, where ε is −6.0 + 34i across c and 5.0 + 35i along c."]}, "run_times": {"this_property": ["r²SCAN single point with independent-particle optics (4 atoms, 972 k-points, 73 bands, k·p interpolation between the k-points): 53 s on 4 vCPUs (AMD EPYC)."]}}